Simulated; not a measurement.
{"formula": "CsHoCdTe3", "space_group": "Cmcm", "property": "doping limits", "method": {"name": "r²SCAN+rVV10 supercells of the charged native defects, at one k-point, corrected for their size, and set against HSE06's band edges", "program": "VASP 6.6.1, with our DFT code for the band edges and the permittivity, and pydefect 0.10.1 for the correction", "known_error": "Where two crystals' limits differed by 0.75 eV or more, the one with the lower value had reached the higher measured carrier density in 26 of 26 p-type pairs, mostly against three oxides, and 36 of 47 n-type ones, and in wide gaps the limits can be too hopeful by 0.7 eV or more."}, "notes": ["The limits are from vacancies of Cs, Ho, Cd and Te; interstitial Cs, Ho, Cd and Te; the antisites Te on Cs, Te on Ho, Te on Cd, Cs on Te, Ho on Te, Ho on Cs, Ho on Cd, Cd on Te, Cd on Cs, Cs on Ho, Cs on Cd and Cd on Ho. Net charges are in brackets, with any spin. With its electrons paired, each is taken at its usual charges, or, if it has none, at growing charges of both signs, up to one that is too great for it, and beyond 4 only as far as its ions' full charges lead. Unpaired electrons are tried where one of those states has a level for them. A listed state needn't be the defect's stable one anywhere in the gap, and at a high charge may include carriers that the host traps beside it. The supercell has 48 atoms, and its images lie 10.7 Å apart. There, at one mean-value k-point, away from Γ, VASP relaxed 123 defect structures with PBEsol, and then, with r²SCAN+rVV10, each defect's best at each charge that it held. A relaxation stops, often at its first step in the second functional, once it is predicted to gain under 4 meV more in the first or 8 meV in the second, and that gain is counted. One that runs out of steps may have up to 50 meV left. The size correction (after Kumagai and Oba) uses a static permittivity of 7.3 to 14.3 by axis.", "A limit is the Fermi level at which the first of these native defects costs nothing, and says nothing of whether a dopant dissolves or is shallow.", "The remaining notes are on the crystal's structure and ground state.", "Ho is calculated as trivalent, with its 4f electrons held in the core, so their moment and levels are left out. Its PAW file is pslibrary's, regenerated with an added f projector that was set by agreement with VASP.", "The gap in r²SCAN+rVV10 is typically 20 to 30% too narrow, by our tests.", "With spin–orbit coupling a gap in r²SCAN+rVV10 is usually too narrow, so it needn't be nearer the real one than the gap without.", "The ground state's values with spin–orbit coupling are our DFT code's without it, plus the changes that VASP finds in r²SCAN, since our DFT code can't add it with our PAW files that hold 4f electrons in the core."], "caution": "The crystal's structure or ground state is in some doubt; see the notes after the results.", "values": {"host_band_gap_eV": 2.19, "p_type_limit_above_valence_band_eV": -0.31, "n_type_limit_below_conduction_band_eV": 0.44, "growth_for_these_limits": "the best for each doping"}, "structure": {"cell": {"a": 4.476, "b": 16.729, "c": 11.731}, "sites": [["Cs", "4c", 0, 0.2512, 0.25], ["Ho", "4a", 0, 0, 0], ["Cd", "4c", 0, 0.5414, 0.25], ["Te", "4c", 0, 0.936, 0.25], ["Te", "8f", 0, 0.3758, 0.5442]], "relaxed_in": "r²SCAN+rVV10", "starting_structure": "a measured one from the Crystallography Open Database"}, "ground_state": {"method": "r²SCAN+rVV10", "program": "our DFT code", "energy_above_hull_meV_per_atom": 0, "magnetic_order_without_4f_moments": "none"}, "notes_on_the_results": {"notes": ["Aligned by the mean electrostatic potential, HSE06's valence-band top lies 0.21 eV below r²SCAN+rVV10's, and its conduction-band bottom 0.15 eV above r²SCAN+rVV10's, whose gap is 1.83 eV with the supercell's settings. These values leave out spin–orbit coupling, which narrows the ground state's gap by 0.25 eV. The 4f electrons of Ho are held in the core, so any band edge, level or trapping that they would bring is left out. The chemical potentials are bounded by the crystal's competing phases, calculated in our DFT code with r²SCAN+rVV10 at 0 K. Any lower form of its own formula is ignored.", "p-type limit: −0.31 eV, counted from the valence-band top into the gap, and so inside the band. Only with the Fermi level there would Te on Ho (+) and interstitial Cd (2+) cost nothing. This is in the growth that favours p-type doping most, with chemical potentials, counted from the elements at 0 K, of −2.34 eV for Cs, −4.08 eV for Ho, −1.06 eV for Cd and −0.10 eV for Te, in equilibrium with solid CsHoTe₂ (structure by analogy) and solid CsHo₃Te₅ from the Materials Project. The limit depends on how stable solid CsHoTe₂ really is, for which only a predicted structure was used.", "In that growth, with the Fermi level at the valence-band top, the formation energies, in the order in which the donors would pin it, are 0.31 eV for Te on Ho (+), 0.63 eV for interstitial Cd (2+), 0.62 eV for Ho on Cd (+), 1.30 eV for Te on Cd (2+), 2.08 eV for Cs on Te (3+), 1.41 eV for the Te vacancy (2+), 2.18 eV for interstitial Ho (3+), 1.55 eV for Ho on Cs (2+), 2.41 eV for Cs on Te (2+, spin 1/2), 2.53 eV for Cd on Te (2+), 7.15 eV for Ho on Te (5+), 1.45 eV for Te on Cs (+), 3.00 eV for interstitial Ho (2+, spin 1/2), 1.53 eV for Cd on Cs (+), 6.18 eV for Ho on Te (4+, spin 1/2), 1.58 eV for Te on Cd (+, spin 1/2), 1.68 eV for interstitial Cd (+, spin 1/2), 5.49 eV for Ho on Te (3+), 1.91 eV for interstitial Cs (+), 2.75 eV for Cs on Te (+), 5.72 eV for Ho on Te (2+, spin 1/2), 2.93 eV for Ho on Cs (+, spin 1/2), 3.23 eV for Cd on Te (+, spin 1/2) and 6.67 eV for Ho on Te (+). Where a defect costs more at a greater charge, by these energies it never takes that charge with the Fermi level in the gap. For a lower form of Ho on Te (5+) there is only a rough estimate from PBEsol, by which it would pin the Fermi level later. Te on Ho (+) has 6 Te at 3.05 Å and 4 Cd at 3.80 Å, where Ho had 6 Te at 3.11 Å and 4 Cd at 3.75 Å.", "n-type limit: 0.44 eV, counted from the conduction-band bottom into the gap. With the Fermi level there, the Cd vacancy (2−) costs nothing. This is in the growth that favours n-type doping most, with chemical potentials, counted from the elements at 0 K, of −1.81 eV for Cs, −2.49 eV for Ho, 0.00 eV for Cd and −1.16 eV for Te, in equilibrium with elemental Cd, solid CsHoTe₂ (structure by analogy) and solid CsHo₃Te₅ from the Materials Project.", "In that growth, with the Fermi level at the conduction-band bottom, the formation energies, in the order in which the acceptors would pin it, are −0.89 eV for the Cd vacancy (2−), −0.23 eV for the Cs vacancy (−), −0.54 eV for the Ho vacancy (3−), −0.13 eV for Cd on Ho (−), −0.05 eV for Cd on Ho (2−, spin 1/2), 0.12 eV for Cs on Ho (2−), 1.74 eV for Te on Ho (4−, spin 1/2), 1.31 eV for Te on Ho (3−), 0.94 eV for the Ho vacancy (2−, spin 1/2), 1.41 eV for Te on Cs (3−), 0.98 eV for the Te vacancy (2−), 1.72 eV for Cd on Te (3−, spin 1/2), 3.18 eV for Te on Ho (5−), 1.39 eV for Cd on Te (2−), 1.68 eV for Te on Cs (2−, spin 1/2), 1.03 eV for the Te vacancy (−, spin 1/2), 2.16 eV for Te on Ho (2−, spin 1/2), 2.33 eV for interstitial Te (2−), 1.66 eV for Te on Cs (−), 5.51 eV for Ho on Te (3−), 1.85 eV for Cd on Te (−, spin 1/2), 3.93 eV for Ho on Te (2−, spin 1/2), 2.32 eV for Cs on Cd (−), 2.58 eV for interstitial Te (−, spin 1/2), 2.67 eV for Te on Ho (−), 3.18 eV for Cs on Te (−) and 4.23 eV for Ho on Te (−, spin 1). Where a defect costs more at a greater charge, by these energies it never takes that charge with the Fermi level in the gap. For a lower form of Ho on Te (3−) there is only a rough estimate from PBEsol, by which it would pin the Fermi level later. Around the Cd vacancy (2−), its 4 nearest Te (at first 2.78 to 2.85 Å away) move about 0.05 Å inwards.", "Te on Cs (3+), Te on Cs (2+), Te on Ho (3+), Te on Ho (2+), Te on Cd (4+), Te on Cd (3+), Cd on Te (4+) and Cd on Te (3+) are left out, since each doesn't hold that charge here, and takes electrons from the valence band or from distant atoms. Cs on Te (3−), Cs on Te (2−) and Cd on Te (4−) are left out, since each doesn't hold that charge here, and gives electrons to the conduction band or to distant atoms. Whether a defect holds a charge was tested only in PBEsol or r²SCAN, so a state that is left out might be held with the Fermi level between r²SCAN's band edge and HSE06's. The p-type limit lies beyond r²SCAN's own band edge, so such a state could pin the Fermi level sooner. A hole or an electron in a wide orbital that is made of a band's own states is taken to move with that band's edge from r²SCAN to HSE06. The formation energies above include that change, which is 0.21 eV for the Ho vacancy (2−, spin 1/2).", "The remaining notes are on the crystal's structure and ground state.", "The ground state's band edges weren't searched for again with spin–orbit coupling, so its gap with that may be too wide."]}, "run_times": {"this_property": ["Our DFT code, r²SCAN single point, 2 runs (12 atoms): 14 s (24 k-points) and 29 s (120 k-points) on 4 vCPUs (Intel Xeon).", "Our DFT code, r²SCAN single point with band energies (12 atoms, 24 k-points, bands at 48 k-points): 6 s on 16 vCPUs (AMD EPYC).", "Our DFT code, r²SCAN single point with band energies, 2 runs (12 atoms): 20 s (24 k-points, bands at 8 k-points) and 31 s (81 k-points, bands at 4 k-points) on 4 vCPUs (Intel Xeon).", "Our DFT code, HSE06 single point with band energies (12 atoms, 24 k-points, bands at 1 k-point): 2.5 min on 16 vCPUs (AMD EPYC).", "Our DFT code, r²SCAN DFPT Γ-point phonons, permittivity and Born charges with their ground state (12 atoms, 48 k-points, 256-point k-mesh for the field's response in a reduced basis): 9.7 min on 16 vCPUs (AMD EPYC).", "pydefect, finite-size charge corrections, 176 runs: 1 to 4 s each on 4 vCPUs, summing to 6.0 min.", "Its runs, timed or not, include those on the perfect crystal, and any on an element, but not those behind its hull of competing phases."]}}